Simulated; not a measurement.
{"formula": "C7H8N2O3S", "space_group": "P-1", "property": "relaxed structure and formation energy", "method": {"name": "r²SCAN+rVV10", "program": "dft", "known_error": "On molecular and organic crystals with hydrogen in our tests, none with a Hubbard U, it put 14 formation energies 0.1 eV per atom below their measured enthalpies, and made volumes 5% too small, on average. Its competing phases and elements may have used any of our builds. Put on one zero, their energies agreed within 0.13 meV per atom in nine of ten, but about one magnetic run in fifty ended in another state."}, "notes": ["The hull is built from a list of measured and predicted phases of these elements, in the same method. Most of those were relaxed by a learned potential and then loosely by DFT, which in a few left the potential's cell as it was.", "The formation energy leaves out zero-point energy, which matters with so much hydrogen, and in our tests those of compounds rich in N–H bonds lay 0.06 to 0.19 eV per atom below their measured enthalpies.", "The cohesive energy is relative to free atoms, and not to free molecules.", "An organic compound can lie far above the hull and still keep, since its bonds change only over high barriers.", "The groups are judged by their atoms' distances, and leave out bonds to metals.", "A label such as C1 counts that element's sites, in the structure's order.", "The formation energy is relative to graphite, H₂ molecules, O₂ molecules, N₂ molecules and orthorhombic S₈.", "Our list of phases has no other structure of this formula, so none was compared.", "In a crystal of molecules, the gap in r²SCAN+rVV10 was typically 35 to 45% narrower than by G₀W₀ in our tests."], "structure": {"cell": {"a": 7.041, "b": 8.142, "c": 8.085, "alpha": 117.26, "beta": 92.41, "gamma": 103.19}, "sites": [["C", "2i", 0.1264, 0.408, 0.1823], ["C", "2i", 0.1518, 0.6055, 0.2586], ["C", "2i", 0.1779, 0.3444, 0.3047], ["C", "2i", 0.2233, 0.7315, 0.4498], ["C", "2i", 0.2503, 0.4677, 0.4955], ["C", "2i", 0.2724, 0.6629, 0.5706], ["C", "2i", 0.2928, 0.3595, 0.5935], ["H", "2i", 0.0691, 0.3085, 0.0345], ["H", "2i", 0.1122, 0.6622, 0.1682], ["H", "2i", 0.2371, 0.8833, 0.5039], ["H", "2i", 0.3259, 0.7594, 0.7199], ["H", "2i", 0.321, 0.1294, 0.9147], ["H", "2i", 0.4197, 0.2794, 0.8319], ["H", "2i", 0.4556, 0.8704, 0.1438], ["H", "2i", 0.5166, 0.3224, 0.0454], ["O", "2i", 0.0371, 0.0109, 0.7917], ["O", "2i", 0.2989, 0.0279, 0.1408], ["O", "2i", 0.3637, 0.4412, 0.7652], ["N", "2i", 0.25, 0.1689, 0.4808], ["N", "2i", 0.4507, 0.2138, 0.9106], ["S", "2i", 0.1652, 0.1103, 0.2681]], "relaxed_in": "r²SCAN+rVV10", "before_relaxation": {"source": "a measured one from the Crystallography Open Database", "space_group": "P-1", "cell": {"a": 7.151, "b": 8.205, "c": 8.339, "alpha": 117.26, "beta": 96.05, "gamma": 100.5}, "sites": [["C", "2i", 0.1032, 0.3954, 0.1874], ["C", "2i", 0.123, 0.5893, 0.2582], ["C", "2i", 0.1713, 0.3387, 0.3096], ["C", "2i", 0.2043, 0.7182, 0.4428], ["C", "2i", 0.2521, 0.4651, 0.4945], ["C", "2i", 0.2685, 0.6568, 0.5635], ["C", "2i", 0.3087, 0.3628, 0.5941], ["H", "2i", 0.047, 0.299, 0.062], ["H", "2i", 0.078, 0.635, 0.171], ["H", "2i", 0.219, 0.844, 0.487], ["H", "2i", 0.323, 0.745, 0.689], ["H", "2i", 0.327, 0.146, 0.898], ["H", "2i", 0.428, 0.273, 0.841], ["H", "2i", 0.486, 0.866, 0.127], ["H", "2i", 0.489, 0.296, 0.021], ["O", "2i", 0.0205, 0.0111, 0.7804], ["O", "2i", 0.3003, 0.0321, 0.1533], ["O", "2i", 0.3847, 0.4472, 0.7621], ["N", "2i", 0.2701, 0.1736, 0.4857], ["N", "2i", 0.4379, 0.2087, 0.9064], ["S", "2i", 0.1735, 0.1113, 0.2774]]}}, "values": {"formation_energy_eV_per_atom": -0.341, "energy_above_hull_meV_per_atom": 201, "cohesive_energy_eV_per_atom": 4.81, "band_gap_eV": 3.62, "gap_is_direct": false, "least_direct_gap_eV": 3.63, "density_g_per_cm3": 1.68, "volume_Å3_per_atom": 9.41, "magnetic_order": "none", "covalent_groups_of_non_metals_per_formula_unit": {"C7H4NO3S": 1, "NH4": 1}, "dimensions_of_bonding": 0, "is_polar": false, "nearest_neighbours_Å": {"H–N": 1.02, "C–H": 1.08, "C–O": 1.25, "C–N": 1.34, "C–C": 1.38, "O–S": 1.45}, "neighbours": {"C1, C2, C4 and C6": "1 H at 1.08 Å and 2 C at 1.38 to 1.40 Å (C–C–C 117 to 121°)", "C3": "2 C at 1.38 and 1.39 Å (123° apart) and 1 S at 1.77 Å", "C5": "3 C (1 at 1.38, 1 at 1.39 and 1 at 1.49 Å)", "C7": "1 O at 1.25 Å, 1 N at 1.34 Å and 1 C at 1.49 Å", "H1, H2, H3 and H4": "1 C at 1.08 Å", "H5, H7 and H8": "1 N at 1.02 to 1.04 Å, facing 1 O at 1.79 to 2.00 Å (N–H···O 142 to 160°)", "H6": "1 N at 1.04 Å, facing 1 O at 1.75 Å (N–H···O 163°)", "O1 and O2": "1 S at 1.45 to 1.46 Å", "O3": "1 C at 1.25 Å", "N1": "1 C at 1.34 Å and 1 S at 1.60 Å (C–N–S 111°)", "N2": "4 H (1 at 1.02, 1 at 1.03 and 2 at 1.04 Å)", "S": "2 O at 1.45 and 1.46 Å, 1 N at 1.60 Å and 1 C at 1.77 Å"}, "lowest_mixture_of_other_formulas": [{"formula": "(NH4)2SO4", "space_group": "Pna2_1", "share_of_atoms": 0.536, "formation_energy_eV_per_atom": -0.92, "structure_is_from": "the Materials Project"}, {"formula": "C", "share_of_atoms": 0.333}, {"formula": "(NH4)2S", "space_group": "Fm-3m", "share_of_atoms": 0.131, "formation_energy_eV_per_atom": -0.377, "structure_is_from": "OQMD"}], "energy_above_that_mixture_meV_per_atom": 201}, "measured": ["Measured at 298 K: a = 7.151 Å, b = 8.205 Å, c = 8.339 Å, α = 117.26°, β = 96.05° and γ = 100.50° (Ng, Acta Crystallographica C, 1998; COD 2007241). The relaxed volume is 5.3% smaller. In the measured cell, the relaxed fractional coordinates put every atom but H within 0.23 Å of its measured place, and every H within 0.33 Å. A measured place of H is often rough, above all where it was found with X-rays, which hardly see H and put it too near the atom that it is bonded to.", "Measured: volume 9.94 Å³/atom (298 K, diffraction).", "Measured: volume 9.81 Å³/atom (110 K, diffraction)."], "notes_on_the_results": {"notes": ["DFT reaches this structure both by itself and after a learned potential has taken the relaxation's first steps. No distortion of lower symmetry was looked for, except any that an order of spins or orbitals brings, so the crystal may be unstable against one.", "Its volume ends 5% smaller than in the measured structure from which it began. The calculation leaves out thermal and zero-point expansion.", "The strongest bonds, judged by their lengths, form separate C₇H₄O₃NS and NH₄ groups, and the shortest contact between those is H–O at 1.75 Å. Between atoms other than H it is O–N at 2.76 Å.", "No moments survive from a start with parallel spins.", "The band gap is indirect, from a point near k = (−0.22, 0.38, 0.2) to a point near k = (−0.01, 0.21, 0.14). At their nearest, the two edges' k-points lie 0.23 Å⁻¹ apart. The least direct gap lies at the zone-boundary point k = (0, 0.5, 0). Here k is in the reciprocal axes of the conventional cell."]}, "run_times": {"relaxation_and_ground_state": ["The learned potential PET-MAD, first guess at the structure, which DFT may not use (42 atoms): 31 s on 4 vCPUs (AMD EPYC).", "r²SCAN+rVV10 single point, 2 runs (42 atoms, 36 k-points, spin-polarised): 7 to 12 s each on 16 vCPUs.", "r²SCAN+rVV10 relaxation, 5 runs (42 atoms): from 13 s (3×3×3 k-mesh, 5 steps) to 64 s (36 k-points, 17 steps) on 16 vCPUs (Intel Xeon), summing to 2.4 min.", "r²SCAN+rVV10 single point with band energies, 2 runs (42 atoms, 36 k-points): 9 s (bands at 126 k-points) and 20 s (bands at 53 k-points) on 16 vCPUs (AMD EPYC).", "Together these used 53 vCPU-minutes."]}}